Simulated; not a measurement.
{"formula": "Tm2(C2O4)3·6H2O", "space_group": "P-1", "property": "surface energy and band edges", "of": {"face": "(1 1 2)", "termination": "2 O, with H at 0.18 Å beneath it as cut"}, "method": {"name": "r²SCAN+rVV10 on a slab, with HSE06 for the band edges that are marked so", "program": "our DFT code", "known_error": "In our tests on ten faces, ionisation energies were on average 0.4 eV off in HSE06 and 0.8 in r²SCAN, and up to 1.1 and 1.7 too low (MgO), and seven faces' affinities 0.3 and 0.4 eV off on average, and up to 0.9 and 1.2; the surface energy is untested."}, "notes": ["The band edges are the crystal's own, and leave out the face's states in the gap.", "Layers, chains or molecules can stay where the learned potential left them, with forces under the limit, so the outer atoms' moves are unsure.", "The cut breaks 4.2 Tm–O (2.26 to 2.31 Å) bonds per nm², besides 8.4 H···O (1.72 to 2.07 Å) hydrogen bonds, for the two new faces together.", "The band edges leave out the 4f levels of Tm, which may really lie in the gap and set the ionisation energy or the affinity.", "The slab is bare and stoichiometric. A learned potential (PET-OMat) chose its cut and starting positions, from which r²SCAN+rVV10 relaxed it, with its middle held. A reconstruction may have been missed.", "The remaining notes are on the crystal's structure and ground state.", "Tm is calculated as trivalent, with its 4f electrons held in the core, so their moment and levels are left out. Its PAW file is pslibrary's, regenerated with an added f projector that was set by agreement with VASP.", "Tm's empty 4f level may really lie below the conduction band, and narrow the gap.", "The gap in r²SCAN+rVV10 is usually too narrow, unless a real 4f level lies inside it."], "caution": "Some of these results are doubtful; see the notes after them.", "structure": {"cell": {"a": 6.208, "b": 6.508, "c": 9.219, "alpha": 76.99, "beta": 81.65, "gamma": 80.36}, "sites": [["Tm", "2i", 0.1961, 0.2051, 0.1967], ["H", "2i", 0.1395, 0.5468, 0.6358], ["H", "2i", 0.1483, 0.4393, 0.806], ["H", "2i", 0.2975, 0.5883, 0.3735], ["H", "2i", 0.422, 0.6952, 0.4616], ["H", "2i", 0.3379, -0.0058, 0.7323], ["H", "2i", 0.4351, 0.1207, 0.8309], ["C", "2i", 0.0842, 0.8991, 0.0193], ["C", "2i", 0.0901, 0.036, 0.5338], ["C", "2i", 0.4785, 0.4656, 0.9293], ["O", "2i", 0.0484, 0.5134, 0.7327], ["O", "2i", 0.0707, 0.744, 0.9631], ["O", "2i", 0.0948, 0.9705, 0.6726], ["O", "2i", 0.2179, 0.1502, 0.4476], ["O", "2i", 0.2216, 0.9082, 0.1031], ["O", "2i", 0.2842, 0.6432, 0.4645], ["O", "2i", 0.3511, 0.3271, 0.95], ["O", "2i", 0.4294, 0.4484, 0.1937], ["O", "2i", 0.4726, 0.0123, 0.7702]], "relaxed_in": "r²SCAN+rVV10", "starting_structure": "a measured one from the Crystallography Open Database", "slab": {"atoms": 190, "thickness_A": 18.6, "surface_cell": {"a": 8.21, "b": 11.65, "gamma": 89.2}}}, "values": {"surface_energy_J_per_m2": 0.47, "ionisation_energy_eV": 7.06, "electron_affinity_eV": 3.19, "ionisation_energy_hse06_eV": 7.91, "electron_affinity_hse06_eV": 2.69, "gap_at_face_eV": 3.67, "filled_surface_states_above_valence_top_eV": 0.2, "tensile_surface_stress_averaged_over_directions_N_per_m": 0.6, "outer_atoms_move_out_from_slab_middle_A": {"O": {"least": -0.22, "greatest": -0.09}}}, "ground_state": {"method": "r²SCAN+rVV10", "program": "our DFT code", "energy_above_hull_meV_per_atom": 21, "magnetic_order_without_4f_moments": "none"}, "notes_on_the_results": {"notes": ["Relaxing moves H atoms by up to 2.7 Å, so the values are of a face that has rearranged, and may no longer end as it was cut.", "The remaining notes are on the crystal's structure and ground state.", "Its volume ends 7% smaller than in the measured structure from which it began. The calculation leaves out thermal and zero-point expansion."]}, "run_times": {"this_property": ["The learned potential PET-OMat, first guess at the structure, which DFT may not use (38 atoms): 13 s on 4 vCPUs (Intel Xeon).", "The learned potential PET-OMat, screening and relaxations of candidate slabs, 5 runs: from 10 s (at most 128 atoms) to 23 min (at most 128 atoms, 13 faces) on 16 vCPUs, summing to 49 min.", "Our DFT code, r²SCAN+rVV10 relaxation in a fixed cell, 9 runs (cell with vacuum): from 45 s (114 atoms, 4 k-points, 7 steps) to 7.3 min (228 atoms, 16 k-points, 8 steps) on 16 vCPUs, summing to 25 min.", "Our DFT code, r²SCAN+rVV10 single point, 15 runs: from 9 s (38 atoms, 54 k-points) to 5.4 min (228 atoms, 25 k-points, cell with vacuum) on 16 vCPUs (AMD EPYC), summing to 14 min.", "Our DFT code, r²SCAN+rVV10 single point with band energies, 6 runs: from 5 s (38 atoms, 18 k-points, bands at 1 k-point) to 7.7 min (228 atoms, 25 k-points, bands at 14 k-points, cell with vacuum) on 16 vCPUs (AMD EPYC), summing to 12 min.", "Our DFT code, HSE06 single point with band energies (38 atoms, 18 k-points, bands at 3 k-points): 2.0 min on 16 vCPUs (AMD EPYC).", "Our DFT code, HSE06 single point, 3 runs (4 k-points, cell with vacuum): from 24 min (114 atoms) to 63 min (152 atoms) on 32 vCPUs, summing to 1.9 h.", "Together these used 87 vCPU-hours.", "These runs were for 4 cuts of its faces together."]}}